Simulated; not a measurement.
{"formula": "VSb(PO4)2", "space_group": "P2_1/m", "property": "band gap and magnetic moments under pressure", "method": {"name": "r²SCAN+U (U = 1 eV on V), from cells of slightly less and more volume with the shape and atoms relaxed, at 0 K", "program": "dft", "known_error": "In our tests of r²SCAN on nine mostly stiff crystals without moments, the gap's dE/d ln V was on average 1.0 eV from the measured one and its dE/dP 7 meV per GPa, though a soft crystal's error per GPa can be many times that, and those tests say nothing of a magnet's slopes."}, "notes": ["The slopes leave out spin–orbit coupling, which can change them.", "The remaining notes are on the crystal's structure and ground state.", "In our tests on oxides, the gap in r²SCAN with a U missed measured ones by 0.5 eV on average, and was about as often too wide as too narrow.", "r²SCAN+U can choose the wrong magnetic order, or give one to a crystal that really has none."], "caution": "Some of these results are doubtful; see the notes after them.", "values": {"gap_slope_with_pressure_meV_per_GPa": -18.5, "gap_slope_with_log_volume_eV": 0.94, "least_direct_gap_slope_with_log_volume_eV": 0.27, "log_moment_slope_with_log_volume": 0.04, "hydrostatic_bulk_modulus_GPa": 50.6}, "structure": {"cell": {"a": 4.904, "b": 5.867, "c": 11.098, "beta": 102.43}, "sites": [["V", "2e", 0.0508, 0.25, 0.3063], ["Sb", "2e", 0.4999, 0.25, 0.7821], ["P", "2e", 0.5435, 0.25, 0.1244], ["P", "2e", 0.8989, 0.25, 0.5759], ["O", "2e", 0.2198, 0.25, 0.6199], ["O", "2e", 0.2688, 0.25, 0.1653], ["O", "2e", 0.5213, 0.25, 0.9886], ["O", "2e", 0.8221, 0.25, 0.4373], ["O", "4f", 0.2217, 0.5394, 0.3672], ["O", "4f", 0.2643, 0.5489, 0.8085]], "relaxed_in": "r²SCAN+U (U = 1 eV on V)", "starting_structure": "a calculated one from the Materials Project"}, "ground_state": {"method": "r²SCAN+U", "program": "dft", "energy_above_hull_meV_per_atom": 79, "band_gap_eV": 1.61, "band_gap_with_spin_orbit_eV": 1.61, "magnetic_order": "antiferromagnetic"}, "notes_on_the_results": {"notes": ["With 2% less and more volume (steps of 0.02 in ln V), and the shape and atoms relaxed, in the same magnetic order, the pressure changes by +1.07 and −0.96 GPa, which is a bulk modulus of 50.6 GPa. Each 1% of volume changes a by 0.57%, b by 0.32% and c by 0.08%, and the angles too.", "The r²SCAN+U gap changes by −17 meV when squeezed and by +20 meV when stretched, so dE/d ln V is 0.94 eV and dE/dP is −18.5 meV per GPa.", "The least direct gap changes by −8 meV when squeezed and by +3 meV when stretched, so its dE/d ln V is 0.27 eV and its dE/dP is −5.3 meV per GPa. The two sides differ, so that slope is rough.", "The integral of the spin density's size, which is 0.18 μB per atom, changes by −0.09% when squeezed and by +0.07% when stretched, so d ln m/d ln V is 0.04.", "A slope of under 1 eV in the volume is within the method's error, so even its sign is unsure."]}, "run_times": {"this_property": ["r²SCAN+U relaxation in a fixed cell, 9 runs (24 atoms, 140 k-points, spin-polarised): from 2.1 min (4 steps) to 6.4 min (7 steps) on 16 vCPUs (Intel Xeon), summing to 36 min.", "r²SCAN+U single point with band energies, 3 runs (24 atoms, 140 k-points, bands at 41 k-points, spin-polarised): 76 to 85 s each on 16 vCPUs (Intel Xeon), summing to 4.0 min.", "Together these used 11 vCPU-hours."]}}